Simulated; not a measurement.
{"formula": "Mg2SeS", "space_group": "P-4m2", "property": "Seebeck coefficient against doping and temperature", "of": {"carriers": "electrons"}, "method": {"name": "Boltzmann equation at a constant relaxation time, on HSE06's bands with spin–orbit coupling, as our own script fitted them to its levels and r²SCAN's", "program": "The DFT code and BoltzTraP2 26.3.1", "known_error": "In our only tests with gaps over 1 eV in r²SCAN, on three oxides and TiCoSb, whose gaps reach 2.2 eV, it fell short of all 14 measured coefficients, typically by a third."}, "notes": ["BoltzTraP2 interpolated the bands from 272 k-points that symmetry leaves distinct, and misses further points near the edges by about 1 meV.", "Each mass is that of one parabolic band with as many electrons and the same conductivity or Seebeck coefficient.", "The values without an axis are for grains of all orientations side by side.", "While one sign of carrier conducts, the coefficient depends on how the relaxation time changes with energy, and not on its length. The second set of values has scattering in proportion to the density of states, which in doped crystals missed measurements by more, nearly always falling short, and sometimes had the wrong sign.", "Doping only moves the Fermi level in the static crystal's bands, which is crude at 10²¹ per cm³. Phonon drag and polarons are left out, and whether the crystal can be so doped or so heated isn't calculated.", "The remaining notes are on the crystal's structure and ground state.", "The gap in r²SCAN is typically 20 to 30% too narrow, by our tests."], "caution": "Some of these results are doubtful; see the notes after them.", "values": {"net_doping_per_cm3": [1e+18, 1e+19, 1e+20, 1e+21], "seebeck_coefficient_microvolt_per_K": {"300 K": [-319, -140, -38, null], "600 K": [-410, -219, -77, null], "900 K": [-468, -274, -117, null]}, "seebeck_coefficient_with_scattering_by_density_of_states_microvolt_per_K": {"300 K": [-270, -102, -18, null], "600 K": [-358, -171, -35, null], "900 K": [-408, -216, -55, null]}, "seebeck_coefficient_by_axis_microvolt_per_K": {"a": {"300 K": [-319, -140, -38, null], "600 K": [-410, -219, -77, null], "900 K": [-467, -274, -117, null]}, "c": {"300 K": [-319, -141, -38, null], "600 K": [-410, -219, -78, null], "900 K": [-468, -275, -119, null]}}, "conductivity_over_relaxation_time_1e18_per_ohm_m_s": {"300 K": [0.11, 1.0, 9.2, null], "600 K": [0.1, 1.0, 9.0, null], "900 K": [0.097, 0.96, 8.7, null]}, "conductivity_over_relaxation_time_by_axis_1e18_per_ohm_m_s": {"a": {"300 K": [0.1, 1.0, 8.9, null], "600 K": [0.1, 0.98, 8.7, null], "900 K": [0.095, 0.94, 8.5, null]}, "c": {"300 K": [0.11, 1.1, 9.7, null], "600 K": [0.11, 1.1, 9.5, null], "900 K": [0.1, 1.0, 9.3, null]}}, "fermi_level_above_the_conduction_band_bottom_eV": {"300 K": [-0.03, 0.06, 0.28, null], "600 K": [-0.12, 0.02, 0.27, null], "900 K": [-0.23, -0.03, 0.25, null]}, "conductivity_mass_in_electron_masses": {"300 K": [0.26, 0.27, 0.31, null], "600 K": [0.28, 0.28, 0.31, null], "900 K": [0.29, 0.29, 0.32, null]}, "seebeck_mass_in_electron_masses": {"300 K": [0.26, 0.26, 0.27, null], "600 K": [0.26, 0.26, 0.29, null], "900 K": [0.27, 0.28, 0.31, null]}, "highest_power_factor_over_relaxation_time_1e10_W_per_m_K2_s": {"300 K": 2.1, "600 K": 7.7, "900 K": 16}, "doping_at_that_power_factor_per_cm3": {"300 K": 3e+20, "600 K": 3e+20, "900 K": 3e+20}, "seebeck_coefficient_at_that_power_factor_microvolt_per_K": {"300 K": -30, "600 K": -56, "900 K": -80}, "with_a_coefficient_of_at_least_100_microvolt_per_K": {"highest_power_factor_over_relaxation_time_1e10_W_per_m_K2_s": {"300 K": 2.1, "600 K": 5.8, "900 K": 13}, "doping_at_that_power_factor_per_cm3": {"300 K": 1e+19, "600 K": 3e+19, "900 K": 2e+20}, "seebeck_coefficient_at_that_power_factor_microvolt_per_K": {"300 K": -130, "600 K": -132, "900 K": -101}}, "gap_of_these_bands_eV": 3.72}, "structure": {"cell": {"a": 4.106, "c": 5.797}, "sites": [["Mg", "2g", 0, 0.5, 0.2627], ["Se", "1a", 0, 0, 0], ["S", "1c", 0.5, 0.5, 0.5]], "relaxed_in": "r²SCAN", "starting_structure": "a calculated one from the Materials Project"}, "ground_state": {"method": "r²SCAN", "program": "dft", "energy_above_hull_meV_per_atom": 26, "magnetic_order": "none"}, "notes_on_the_results": {"notes": ["The bands are r²SCAN's, corrected by a fit to HSE06's own levels at 63 k-points. Near the edges the fit misses a point that is left out of it by about 1 meV, on average.", "The bands have a gap of 3.72 eV, against a gap of 3.38 eV in r²SCAN with spin–orbit coupling.", "Within 0.3 eV of their bottom, the conduction bands have minima at Γ (one valley).", "A null Seebeck coefficient at one doping is where the Fermi level would lie over 0.5 eV beyond the gap, which wasn't calculated.", "The highest power factor is sought among the dopings of 10¹⁷ to 10²¹ per cm³ that give the coefficient the carriers' own sign, and leave the Fermi level within 0.5 eV of the gap. At 300, 600 and 900 K it is still rising at one of those limits. At 300, 600 and 900 K its coefficient is under 100 μV/K in size, so the carriers' own conduction of heat would leave a poor thermoelectric."]}, "run_times": {"this_property": ["r²SCAN+SOC single point with band energies, 3 runs (4 atoms, 96 k-points): from 6 s (bands at 6 k-points) to 13 s (bands at 50 k-points) on 4 vCPUs (AMD EPYC), summing to 28 s.", "r²SCAN+SOC single point with band energies, 2 runs (4 atoms, 96 k-points): 7 s (bands at 118 k-points) and 10 s (bands at 136 k-points) on 16 vCPUs.", "Gaussian-process model of a hybrid's correction to the bands, 3 runs: 1 to 2 s each on 4 vCPUs (AMD EPYC), summing to 5 s.", "HSE06+SOC single point with band energies, 2 runs (4 atoms, 64 k-points, light settings): 24 s (bands at 28 k-points) and 33 s (bands at 20 k-points) on 16 vCPUs.", "BoltzTraP2, band interpolation and Boltzmann transport (4 atoms, 12 bands, 272 irreducible k-points): 8 s on 4 vCPUs (Intel Xeon).", "BoltzTraP2, band interpolation and search for valleys (4 atoms, 12 bands, 272 irreducible k-points): 4 s on 4 vCPUs (Intel Xeon).", "Together these used 23 vCPU-minutes."]}}